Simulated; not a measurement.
{"formula": "Rb2Y4Cu4S9", "space_group": "C2/m", "property": "refractive index and optical absorption", "method": {"name": "r²SCAN by independent particles, moved to HSE06's gap, without excitons, local fields, phonons or spin–orbit coupling", "program": "dft", "known_error": "In our tests on 54 crystals with direct gaps over 1.2 eV, it missed the refractive index measured below the gap by 3% on average, while Abbe numbers were about a quarter too high, and absorption near the edge was often only half the measured."}, "notes": ["The onsets share the error of HSE06's gap. In our tests on 80 compounds of Cu or Ag, HSE06 missed the measured gap by 0.35 eV on average, and was usually too narrow.", "Coordinates of k are in the reciprocal axes of the conventional cell.", "The remaining notes are on the crystal's structure and ground state.", "r²SCAN puts Cu's and Ag's filled d levels too high, so such a compound's gap is typically 0.6 to 1.1 eV too narrow, and can close."], "caution": "Some of these results are doubtful; see the notes after them.", "values": {"refractive_index_at_long_wavelengths": 2.46, "electronic_permittivity": 6.03, "refractive_index_at_589_nm": 2.65, "refractive_index_at_589_nm_by_polarisation": {"at 18° from a": 2.58, "along b": 2.62, "at 37° from c": 2.74}, "birefringence_at_long_wavelengths": 0.112, "birefringence_at_589_nm": 0.163, "abbe_number": null, "onset_of_direct_absorption_at_1_per_μm_eV": 2.94, "onset_above_band_gap_eV": 1.07, "onset_of_direct_absorption_at_10_per_μm_eV": 3.35, "direct_absorption_at_589_nm_per_μm": 0.29, "efficiency_of_an_ideal_solar_cell_0.5_μm_thick_by_direct_absorption_percent": 8.3}, "structure": {"cell": {"a": 13.843, "b": 3.953, "c": 15.968, "beta": 109.14}, "sites": [["Rb", "4i", 0.0277, 0, 0.7697], ["Y", "4i", 0.2327, 0, 0.604], ["Y", "4i", 0.3456, 0, 0.9461], ["Cu", "4i", 0.2489, 0, 0.229], ["Cu", "4i", 0.4324, 0, 0.54], ["S", "2a", 0, 0, 0], ["S", "4i", 0.1385, 0, 0.4263], ["S", "4i", 0.2966, 0, 0.1009], ["S", "4i", 0.3418, 0, 0.7772], ["S", "4i", 0.3914, 0, 0.3756]], "relaxed_in": "r²SCAN", "starting_structure": "a guess, made by putting other elements into another crystal's structure, and relaxing or resizing it with learned potentials"}, "ground_state": {"method": "r²SCAN", "program": "dft", "energy_above_hull_meV_per_atom": 1, "magnetic_order": "none"}, "notes_on_the_results": {"notes": ["Every transition is moved up by 0.79 eV, which makes the least direct gap 2.03 eV, as in HSE06. The band gap in HSE06 is 1.87 eV, and without phonons nothing is absorbed between the two.", "The transition across r²SCAN's least direct gap, at the zone-boundary point k = (1, 0, 0), is forbidden or nearly so: its Kane energy 2|p|²/m is under 0.01 eV. The first transition at that point whose mean Kane energy is 1 eV or more lies 1.40 eV higher.", "Direct absorption that is under 1 per μm, but can still matter in a thick piece, begins at the least direct gap of 2.03 eV.", "Some polarisation reaches 1 per μm at 2.79 eV, and at 3.04 eV all of them do, a spread of 0.25 eV. The first polarisation lies nearly perpendicular to the bc plane and the last along b, 90° apart. In between, the strongest absorption falls back to 1.4 per μm, at 2.93 eV.", "Up to 9 eV, the mean ε₂, smoothed by 0.1 eV, has peaks of 6.6 at 4.4 eV and 6.6 at 8.4 eV.", "Light of 589 nm lies above the direct gap, so the index there is the real part of a complex one, which we haven't tested and which can change fast with the wavelength. The mean index rises by 0.1630 from 656 to 486 nm, for an Abbe number of 10.1, which doesn't count, since the crystal absorbs at or near those wavelengths.", "Sunlight (AM1.5G) offers 17.8 mA/cm² above the band gap of 1.87 eV, of which a film 500 nm thick on a mirror, with no reflection at its front, absorbs 5.9 by direct transitions. With only the radiative loss of a perfect absorber with that gap, a film's efficiency would be 8.3%."]}, "run_times": {"this_property": ["HSE06 single point with band energies (19 atoms, 48 k-points, bands at 3 k-points): 26 s on 32 vCPUs (Intel Xeon).", "r²SCAN single point with independent-particle optics (19 atoms, 48 k-points, 194 bands, k·p interpolation between the k-points): 2.7 min on 4 vCPUs (Intel Xeon).", "r²SCAN single point with independent-particle optics (19 atoms, 48 k-points, 1 k-point for the optics, 48 empty bands): 50 s on 4 vCPUs (Intel Xeon).", "Together these used 28 vCPU-minutes."]}}